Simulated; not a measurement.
{"formula": "Ag7Zn2Ga2", "space_group": "Imm2", "property": "relaxed structure and formation energy", "method": {"name": "r²SCAN", "program": "dft", "known_error": "On alloys and other crystals with few anions or none in our tests, it missed measured formation enthalpies by 0.05 eV per atom and volumes by 1.5% on average. Its competing phases and elements may have used any of our builds. Put on one zero, their energies agreed within 0.13 meV per atom in nine of ten, but about one magnetic run in fifty ended in another state."}, "notes": ["A learned potential took the relaxation's first steps, and DFT finished it. No distortion of lower symmetry was looked for, except any that an order of spins or orbitals brings, so the crystal may be unstable against one.", "The hull is built from a list of measured and predicted phases of these elements, in the same method. Most of those were relaxed by a learned potential and then loosely by DFT, which in a few left the potential's cell as it was.", "In our tests the cohesive energies of 22 transition metals missed by 0.4 eV per atom on average, and a compound carries its elements' errors in proportion.", "The states at the Fermi level are averaged over about 0.1 eV.", "A label such as Ag1 counts that element's sites, in the structure's order.", "The formation energy is relative to fcc Ag, hcp Zn and α-Ga.", "Our list of phases has no other structure of this formula, so none was compared."], "structure": {"cell": {"a": 4.401, "b": 11.564, "c": 7.21}, "sites": [["Ag", "2a", 0, 0, 0], ["Ag", "4d", 0, 0.1383, 0.3248], ["Ag", "4d", 0, 0.3444, 0.5432], ["Ag", "4d", 0, 0.3629, 0.1318], ["Zn", "2a", 0, 0, 0.6255], ["Zn", "2b", 0, 0.5, 0.8254], ["Ga", "4d", 0, 0.2065, 0.8365]], "relaxed_in": "r²SCAN", "before_relaxation": {"source": "a calculated one from the Alexandria database", "space_group": "Imm2", "cell": {"a": 4.422, "b": 11.841, "c": 7.271}, "sites": [["Ag", "2a", 0, 0, 0], ["Ag", "4d", 0, 0.1399, 0.3236], ["Ag", "4d", 0, 0.3436, 0.5424], ["Ag", "4d", 0, 0.3631, 0.1277], ["Zn", "2a", 0, 0, 0.623], ["Zn", "2b", 0, 0.5, 0.8196], ["Ga", "4d", 0, 0.2048, 0.8352]]}}, "values": {"formation_energy_eV_per_atom": 0.016, "energy_above_hull_meV_per_atom": 52, "cohesive_energy_eV_per_atom": 2.59, "band_gap_eV": 0.0, "states_at_fermi_level_per_eV_per_atom": 0.25, "unenhanced_sommerfeld_coefficient_mJ_per_K2_per_mol_of_atoms": 0.6, "density_g_per_cm3": 9.28, "volume_Å3_per_atom": 16.68, "magnetic_order": "none", "dimensions_of_bonding": 3, "is_polar": true, "nearest_neighbours_Å": {"Ag–Ga": 2.65, "Ag–Zn": 2.69}, "neighbours": {"Ag1": "2 Ga at 2.66 Å, 3 Zn (1 at 2.70 and 2 at 3.22 Å) and 6 Ag (2 at 2.84 and 4 at 2.86 Å)", "Ag2": "3 Zn (1 at 2.69 and 2 at 2.72 Å), 8 Ag at 2.84 to 3.20 Å and 2 Ga at 2.84 Å", "Ag3": "3 Ga (1 at 2.65 and 2 at 2.72 Å), 1 Zn at 2.72 Å and 8 Ag at 2.86 to 3.32 Å", "Ag4": "3 Zn (2 at 2.71 and 1 at 2.72 Å), 3 Ga (2 at 2.77 and 1 at 2.79 Å) and 7 Ag at 2.95 to 3.32 Å", "Zn1": "7 Ag (2 at 2.69, 1 at 2.70 and 4 at 2.71 Å), 2 Ga at 2.83 Å and 2 Zn at 3.09 Å", "Zn2": "10 Ag (8 at 2.72 and 2 at 3.22 Å) and 2 Zn at 3.09 Å", "Ga": "9 Ag at 2.65 to 2.84 Å and 1 Zn at 2.83 Å"}, "lowest_mixture_of_other_formulas": [{"formula": "Ag4ZnGa", "space_group": "Pnma", "share_of_atoms": 0.917, "formation_energy_eV_per_atom": -0.036, "structure_is_from": "Alexandria"}, {"formula": "Ag6Zn7", "space_group": "R-3m", "share_of_atoms": 0.054, "formation_energy_eV_per_atom": -0.052, "structure_is_from": "Alexandria"}, {"formula": "Ga", "share_of_atoms": 0.029}], "energy_above_that_mixture_meV_per_atom": 52}, "notes_on_the_results": {"notes": ["No lower state came from starting with parallel spins."]}, "run_times": {"relaxation_and_ground_state": ["The learned potential PET-MAD, first guess at the structure, which DFT may not use (11 atoms): 19 s on 4 vCPUs (AMD EPYC).", "r²SCAN single point, 5 runs (11 atoms): from 16 s (189 k-points, light settings) to 42 s (540 k-points) on 4 vCPUs, summing to 2.2 min.", "r²SCAN relaxation, 2 runs (11 atoms): 24 s (240 k-points, 5 steps) and 26 s (540 k-points, 4 steps) on 16 vCPUs.", "r²SCAN single point with band energies (11 atoms, 288 k-points, bands at 228 k-points): 20 s on 16 vCPUs (AMD EPYC).", "Together these used 29 vCPU-minutes."]}}